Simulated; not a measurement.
{"series": "The ions of FeBr2(CO)ₙ, in the gas", "what_changes": "the number of CO ligands, n", "about": "These values are gathered from the members' own records, and the series may have further members that aren't given here. A pair of members is compared in the methods that have both. The methods disagree on it if two put it in opposite orders, each by more than any stated margin, and it's otherwise too close to tell if one is within that margin. Signs are counted likewise. A percentage is null where the mean size is within the margin. Agreement between methods doesn't show that they're right.", "quantities": [{"quantity": "the vertical ionisation energy, in eV", "methods_and_checks": ["Single points in PySCF, in a triple-zeta basis with diffuse functions (quadruple zeta for CCSD(T)), on ωB97X-D3(BJ) structures, with a shared spin–orbit shift and, unless the value is vertical, zero-point energy. A member may never have been made. The check that follows covers only the members that are marked as within it. On 24 measured vertical ionisation energies of transition metals' compounds (d⁰ and d¹⁰ halides and oxides, metallocenes and two carbonyls), ωB97M-V is off by a mean of 0.22 eV (2.3%), which passes the limit of 5% that was set beforehand, as do its trends."], "members": [{"member": "FeBr2", "ωB97M-V": 10.2, "PBE0-D3(BJ)": 9.76, "r²SCAN-D4": 9.32, "B2GP-PLYP-D3(BJ)": 9.99, "CCSD(T)": 9.87}, {"member": "FeBr2(CO)", "note": "ωB97M-V is 0.35 eV from CCSD(T) for this value, so the main value is unsure.", "ωB97M-V": 9.65, "PBE0-D3(BJ)": 9.3, "r²SCAN-D4": 8.99, "B2GP-PLYP-D3(BJ)": 9.43, "CCSD(T)": 9.3}, {"member": "FeBr2(CO)2", "note": "ωB97M-V is 0.36 eV from CCSD(T) for this value, so the main value is unsure.", "ωB97M-V": 9.23, "PBE0-D3(BJ)": 8.95, "r²SCAN-D4": 8.74, "B2GP-PLYP-D3(BJ)": 8.99, "CCSD(T)": 8.87}, {"member": "FeBr2(CO)4", "ωB97M-V": 9.07, "PBE0-D3(BJ)": 8.76, "r²SCAN-D4": 8.62, "B2GP-PLYP-D3(BJ)": 8.9}], "agreement": {"margin": 0.05, "all methods": {"on_each_member's_sign": {"agree": 4, "disagree": 0}, "on_each_pair's_order": {"agree": 6, "disagree": 0}}, "PBE0-D3(BJ) against ωB97M-V": {"on_each_member's_sign": {"agree": 4, "disagree": 0}, "on_each_pair's_order": {"agree": 6, "disagree": 0}, "mean_difference": -0.345, "mean_absolute_difference_as_percent_of_the_mean_size": 3.6, "mean_absolute_difference_in_changes_between_members_as_percent_of_their_mean_size": 13.6}, "r²SCAN-D4 against ωB97M-V": {"on_each_member's_sign": {"agree": 4, "disagree": 0}, "on_each_pair's_order": {"agree": 6, "disagree": 0}, "mean_difference": -0.62, "mean_absolute_difference_as_percent_of_the_mean_size": 6.5, "mean_absolute_difference_in_changes_between_members_as_percent_of_their_mean_size": 38.3}, "B2GP-PLYP-D3(BJ) against ωB97M-V": {"on_each_member's_sign": {"agree": 4, "disagree": 0}, "on_each_pair's_order": {"agree": 6, "disagree": 0}, "mean_difference": -0.21, "mean_absolute_difference_as_percent_of_the_mean_size": 2.2, "mean_absolute_difference_in_changes_between_members_as_percent_of_their_mean_size": 5.8}, "CCSD(T) against ωB97M-V": {"on_each_member's_sign": {"agree": 3, "disagree": 0}, "on_each_pair's_order": {"agree": 3, "disagree": 0}, "mean_difference": -0.347, "mean_absolute_difference_as_percent_of_the_mean_size": 3.6, "mean_absolute_difference_in_changes_between_members_as_percent_of_their_mean_size": 3.1}}}, {"quantity": "the adiabatic ionisation energy, in eV", "methods_and_checks": ["Single points in PySCF, in a triple-zeta basis with diffuse functions (quadruple zeta for CCSD(T)), on ωB97X-D3(BJ) structures, with a shared spin–orbit shift and, unless the value is vertical, zero-point energy. A member may never have been made. Each ion has the lowest form that any start reached. Other isomers weren't searched for, and may lie lower. The check that follows covers only the members that are marked as within it. On 23 measured adiabatic ionisation energies of transition metals' compounds (small oxides, carbonyls, Cp compounds and three monofluorides), ωB97M-V is off by a mean of 0.22 eV (2.9%), which passes the limit of 5% that was set beforehand, as do its trends."], "members": [{"member": "FeBr2", "ωB97M-V": 10.03, "PBE0-D3(BJ)": 9.67, "r²SCAN-D4": 9.2, "B2GP-PLYP-D3(BJ)": 9.84, "CCSD(T)": 9.73}, {"member": "FeBr2(CO)", "ωB97M-V": 9.43, "PBE0-D3(BJ)": 9.14, "r²SCAN-D4": 8.84, "B2GP-PLYP-D3(BJ)": 9.22, "CCSD(T)": 9.12}, {"member": "FeBr2(CO)2", "note": "The methods disagree on the spin of FeBr2(CO)2⁺: the quartet is lower in r²SCAN-D4, by up to 0.11 eV. The relaxed FeBr2(CO)2⁺ is taken as the sextet in every method.", "ωB97M-V": 9.0, "PBE0-D3(BJ)": 8.79, "r²SCAN-D4": 8.61, "B2GP-PLYP-D3(BJ)": 8.78, "CCSD(T)": 8.7}, {"member": "FeBr2(CO)4", "ωB97M-V": 8.71, "PBE0-D3(BJ)": 8.62, "r²SCAN-D4": 8.64, "B2GP-PLYP-D3(BJ)": 8.74}], "agreement": {"margin": 0.05, "all methods": {"on_each_member's_sign": {"agree": 4, "disagree": 0}, "on_each_pair's_order": {"agree": 5, "disagree": 0, "too_close_to_tell": 1}}, "PBE0-D3(BJ) against ωB97M-V": {"on_each_member's_sign": {"agree": 4, "disagree": 0}, "on_each_pair's_order": {"agree": 6, "disagree": 0}, "mean_difference": -0.238, "mean_absolute_difference_as_percent_of_the_mean_size": 2.6, "mean_absolute_difference_in_changes_between_members_as_percent_of_their_mean_size": 20.3}, "r²SCAN-D4 against ωB97M-V": {"on_each_member's_sign": {"agree": 4, "disagree": 0}, "on_each_pair's_order": {"agree": 5, "disagree": 0, "too_close_to_tell": 1}, "mean_difference": -0.47, "mean_absolute_difference_as_percent_of_the_mean_size": 5.1, "mean_absolute_difference_in_changes_between_members_as_percent_of_their_mean_size": 56.5}, "B2GP-PLYP-D3(BJ) against ωB97M-V": {"on_each_member's_sign": {"agree": 4, "disagree": 0}, "on_each_pair's_order": {"agree": 5, "disagree": 0, "too_close_to_tell": 1}, "mean_difference": -0.147, "mean_absolute_difference_as_percent_of_the_mean_size": 1.7, "mean_absolute_difference_in_changes_between_members_as_percent_of_their_mean_size": 17.5}, "CCSD(T) against ωB97M-V": {"on_each_member's_sign": {"agree": 3, "disagree": 0}, "on_each_pair's_order": {"agree": 3, "disagree": 0}, "mean_difference": -0.303, "mean_absolute_difference_as_percent_of_the_mean_size": 3.2, "mean_absolute_difference_in_changes_between_members_as_percent_of_their_mean_size": 1.0}}}, {"quantity": "the adiabatic electron affinity, in eV", "methods_and_checks": ["Single points in PySCF, in a triple-zeta basis with diffuse functions (quadruple zeta for CCSD(T)), on ωB97X-D3(BJ) structures, with a shared spin–orbit shift and, unless the value is vertical, zero-point energy. A member may never have been made. Each ion has the lowest form that any start reached. Other isomers weren't searched for, and may lie lower. The check that follows covers only the members that are marked as within it. On 36 measured adiabatic electron affinities of transition metals' compounds (mostly oxides and carbonyls, with only two halides), ωB97M-V is off by a mean of 0.20 eV (9.8%), which passes the limit of 12% that was set beforehand, as do its trends."], "members": [{"member": "FeBr2", "note": "In the reference determinant of B2GP-PLYP-D3(BJ), FeBr2⁻ is a mixture of spins (⟨S²⟩ is 4.11, against 3.75 for a pure quartet), which makes B2GP-PLYP-D3(BJ) less sure.", "ωB97M-V": 2.27, "PBE0-D3(BJ)": 2.04, "r²SCAN-D4": 2.18, "B2GP-PLYP-D3(BJ)": 2.12, "CCSD(T)": 2.1}, {"member": "FeBr2(CO)", "note": "In the reference determinant of CCSD(T), FeBr2(CO)⁻ is a mixture of spins (⟨S²⟩ is 4.11, against 3.75 for a pure quartet), which makes CCSD(T) and B2GP-PLYP-D3(BJ) less sure.", "ωB97M-V": 2.45, "PBE0-D3(BJ)": 2.61, "r²SCAN-D4": 2.93, "B2GP-PLYP-D3(BJ)": 2.73, "CCSD(T)": 2.59}, {"member": "FeBr2(CO)2", "note": "In the reference determinant of CCSD(T), FeBr2(CO)2⁻ is a mixture of spins (⟨S²⟩ is 4.10, against 3.75 for a pure quartet), which makes CCSD(T) and B2GP-PLYP-D3(BJ) less sure.", "ωB97M-V": 2.55, "PBE0-D3(BJ)": 2.75, "r²SCAN-D4": 3.11, "B2GP-PLYP-D3(BJ)": 2.5, "CCSD(T)": 2.69}, {"member": "FeBr2(CO)4", "ωB97M-V": 2.22, "PBE0-D3(BJ)": 2.49, "r²SCAN-D4": 2.53, "B2GP-PLYP-D3(BJ)": 2.72}], "agreement": {"margin": 0.05, "all methods": {"on_each_member's_sign": {"agree": 4, "disagree": 0}, "on_each_pair's_order": {"agree": 2, "disagree": 2, "too_close_to_tell": 2}}, "PBE0-D3(BJ) against ωB97M-V": {"on_each_member's_sign": {"agree": 4, "disagree": 0}, "on_each_pair's_order": {"agree": 5, "disagree": 0, "too_close_to_tell": 1}, "mean_difference": 0.1, "mean_absolute_difference_as_percent_of_the_mean_size": 9.1, "mean_absolute_difference_in_changes_between_members_as_percent_of_their_mean_size": 131.6}, "r²SCAN-D4 against ωB97M-V": {"on_each_member's_sign": {"agree": 4, "disagree": 0}, "on_each_pair's_order": {"agree": 5, "disagree": 0, "too_close_to_tell": 1}, "mean_difference": 0.315, "mean_absolute_difference_as_percent_of_the_mean_size": 15.2, "mean_absolute_difference_in_changes_between_members_as_percent_of_their_mean_size": 181.2}, "B2GP-PLYP-D3(BJ) against ωB97M-V": {"on_each_member's_sign": {"agree": 4, "disagree": 0}, "on_each_pair's_order": {"agree": 2, "disagree": 2, "too_close_to_tell": 2}, "mean_difference": 0.145, "mean_absolute_difference_as_percent_of_the_mean_size": 10.3, "mean_absolute_difference_in_changes_between_members_as_percent_of_their_mean_size": 194.9}, "CCSD(T) against ωB97M-V": {"on_each_member's_sign": {"agree": 3, "disagree": 0}, "on_each_pair's_order": {"agree": 3, "disagree": 0}, "mean_difference": 0.0367, "mean_absolute_difference_as_percent_of_the_mean_size": 6.2, "mean_absolute_difference_in_changes_between_members_as_percent_of_their_mean_size": 110.7}}}, {"quantity": "the peak of the total cross section for ionisation by electrons, in Å²", "methods_and_checks": ["The binary-encounter-Bethe (BEB) model, on PySCF's Hartree–Fock orbitals with its threshold moved to DFT's ionisation energy, or on G₀W₀'s levels from ωB97X-D3(BJ). Both have core potentials beyond Ne. On 1 measured peak cross section of a transition metal's compound, BEB on Hartree–Fock's levels is off by 0.30 Å² (2.0%), but that is too few to judge."], "members": [{"member": "FeBr2", "BEB on Hartree–Fock's levels": 10.9, "BEB on G₀W₀'s levels": 11.8}, {"member": "FeBr2(CO)", "BEB on Hartree–Fock's levels": 13.2, "BEB on G₀W₀'s levels": 14.5}, {"member": "FeBr2(CO)2", "BEB on Hartree–Fock's levels": 15.4, "BEB on G₀W₀'s levels": 17.3}, {"member": "FeBr2(CO)4", "BEB on Hartree–Fock's levels": 20.7, "BEB on G₀W₀'s levels": 23.3}], "agreement": {"BEB on G₀W₀'s levels against BEB on Hartree–Fock's levels": {"on_each_member's_sign": {"agree": 4, "disagree": 0}, "on_each_pair's_order": {"agree": 6, "disagree": 0}, "mean_difference": 1.68, "mean_absolute_difference_as_percent_of_the_mean_size": 11.1, "mean_absolute_difference_in_changes_between_members_as_percent_of_their_mean_size": 18.0}}}, {"quantity": "the mean static electronic polarisability, in Å³", "methods_and_checks": ["ωB97M-V without its VV10 term, in PySCF, with all electrons in x2c-TZVPPall and diffuse functions. The polarisability is the electronic part alone, from the dipole in small static fields. The check that follows covers only the members that are marked as within it. On 16 measured polarisabilities (of hydrides, halides, three metallocenes and OsO4), ωB97M-V is off by a mean of 0.31 Å³ (3.6%), which passes the limit of 6% that was set beforehand, as do its trends."], "members": [{"member": "FeBr2", "ωB97M-V": 10.6}, {"member": "FeBr2(CO)", "ωB97M-V": 12.9}, {"member": "FeBr2(CO)2", "ωB97M-V": 15.3}, {"member": "FeBr2(CO)4", "ωB97M-V": 18.9}]}]}